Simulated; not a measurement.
{"formula": "Na2Mn3I2Cl6", "space_group": "R-3m", "property": "effective masses", "method": {"name": "r²SCAN+U+rVV10 without spin–orbit coupling or phonons, as the bare bands' conductivity masses, averaged over each edge's carriers at 300 K", "program": "The DFT code and BoltzTraP2 26.3.1", "known_error": "We have no test on magnets, whose masses depend strongly on the functional and the U."}, "notes": ["A carrier's mass is the harmonic mean over directions.", "The distance to the next band is the least at one k-point, among the states within 0.1 eV of the edge.", "Spin–orbit coupling on its heavy atoms can change the masses markedly.", "Spin–orbit coupling splits a degenerate valence top, and can make the holes' density-of-states mass lighter.", "The moments are held in their order, which a real crystal may have lost at 300 K. Another order, even of nearly the same energy, can halve or double a heavy mass.", "Values are capped at 50 mₑ. A heavier mass is only rough, and the interpolation's noise can make it far too light.", "These masses can depend strongly on the U, and with the same U two codes differed by a quarter in one of our tests. Real carriers in such a crystal may hop as small polarons, which are left out.", "The remaining notes are on the crystal's structure and ground state.", "In our tests on five chlorides and bromides, the gap in r²SCAN with a U was up to 1.5 eV too narrow.", "With spin–orbit coupling a gap in r²SCAN+U+rVV10 is usually too narrow, so it needn't be nearer the real one than the gap without.", "r²SCAN+U+rVV10 can choose the wrong magnetic order, or give one to a crystal that really has none."], "caution": "The crystal's structure or ground state is in some doubt; see the notes after the results.", "values": {"electron_mass_mₑ": 2.3, "electron_masses_by_direction_mₑ": {"in the ab plane": 1.5, "along c": "over 50"}, "electron_density_of_states_mass_mₑ": 7.1, "effective_density_of_conduction_states_at_300_K_per_cm3": 4.7e+20, "distance_to_the_next_conduction_band_of_its_spin_eV": 0.0, "hole_mass_mₑ": 2.1, "hole_masses_by_direction_mₑ": {"in the ab plane": 1.4, "along c": "over 50"}, "hole_density_of_states_mass_mₑ": 3.9, "effective_density_of_valence_states_at_300_K_per_cm3": 2e+20, "distance_to_the_next_valence_band_of_its_spin_eV": 0.0}, "structure": {"cell": {"a": 7.641, "c": 20.527}, "sites": [["Na", "6c", 0, 0, 0.3422], ["Mn", "9d", 0.5, 0, 0.5], ["I", "6c", 0, 0, 0.0838], ["Cl", "18h", 0.1559, 0.8441, 0.2381]], "relaxed_in": "r²SCAN+U+rVV10 (U = 1.7 eV on Mn)", "starting_structure": "a calculated one, made by putting other elements into a structure from the Materials Project or the Crystallography Open Database and relaxing it with the learned potential PET-OMat"}, "ground_state": {"method": "r²SCAN+U+rVV10", "program": "dft", "energy_above_hull_meV_per_atom": 54, "magnetic_order": "antiferromagnetic"}, "notes_on_the_results": {"notes": ["Electrons: 1.54 mₑ in the ab plane and over 270 along c, with a harmonic mean of 2.30. Their density-of-states mass, with all bands and valleys, is 7.08 mₑ. Two bands of one spin meet at the edge, to within 5 meV.", "Holes: 1.43 mₑ in the ab plane and 63 along c, with a harmonic mean of 2.12. Their density-of-states mass, with all bands and valleys, is 3.95 mₑ. Two bands of one spin meet at the edge, to within 5 meV.", "The magnetic cell is twice as large as the crystal's primitive cell. That folds the bands, so the next band can be the same one, brought from another wavevector.", "The remaining notes are on the crystal's structure and ground state.", "The ground state's band edges weren't searched for again with spin–orbit coupling, so its gap with that may be too wide."]}, "run_times": {"this_property": ["r²SCAN+U+rVV10 single point with band energies, 7 runs (26 atoms, 64 k-points, spin-polarised): from 19 s (bands at 1 k-point) to 4.2 min (bands at 252 k-points) on 16 vCPUs, summing to 16 min.", "BoltzTraP2, band interpolation and Boltzmann transport (26 atoms, 12 bands, 469 irreducible k-points): 8 s on 4 vCPUs (AMD EPYC).", "Together these used 4.3 vCPU-hours."]}}